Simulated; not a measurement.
{"formula": "BaSrPb2O6", "space_group": "Pmc2_1", "property": "relaxed structure and formation energy", "method": {"name": "r²SCAN", "program": "dft", "known_error": "On oxides and halides in our tests, it missed measured formation enthalpies by 0.07 eV per atom and volumes by 1% on average. Its competing phases and elements may have used any of our builds. Put on one zero, their energies agreed within 0.13 meV per atom in nine of ten, but about one magnetic run in fifty ended in another state."}, "notes": ["A learned potential took the relaxation's first steps, and DFT finished it. No distortion of lower symmetry was looked for, except any that an order of spins or orbitals brings, so the crystal may be unstable against one.", "The values with spin–orbit coupling rest on a further run, with no atom moved. All the others leave it out. In our tests on four compounds of Pb, formation energies lay 0.12 eV per atom below measured enthalpies on average without the coupling, and 0.03 below with it.", "The hull is built from a list of measured and predicted phases of these elements, in the same method. Most of those were relaxed by a learned potential and then loosely by DFT, which in a few left the potential's cell as it was.", "Without spin–orbit coupling, which lowers free atoms of Tl, Pb, Bi and Po, the cohesive energy is too high.", "A label such as O1 counts that element's sites, in the structure's order.", "The formation energy is relative to bcc Ba, fcc Sr (ferromagnetic in r²SCAN, unlike the real metal; the moments lower that metal by about 8 meV per Sr atom), fcc Pb and O₂ molecules.", "Our list of phases has no other structure of this formula, so none was compared.", "The relaxed crystal is itself among the listed phases, one from the Materials Project."], "values": {"formation_energy_eV_per_atom": -1.915, "energy_above_hull_meV_per_atom": 9, "cohesive_energy_eV_per_atom": 4.57, "band_gap_eV": 0.79, "gap_is_direct": true, "least_direct_gap_eV": 0.79, "density_g_per_cm3": 7.97, "volume_Å3_per_atom": 15.31, "magnetic_order": "none", "formation_energy_with_spin_orbit_eV_per_atom": -1.865, "band_gap_with_spin_orbit_eV": 0.77, "least_direct_gap_with_spin_orbit_eV": 0.77, "dimensions_of_bonding": 3, "is_polar": true, "nearest_neighbours_Å": {"Pb–O": 2.16, "Sr–O": 2.53, "Ba–O": 2.64}, "neighbours": {"Ba": "10 O at 2.64 to 3.34 Å [2 more O at 3.65 Å]", "Sr": "8 O at 2.53 to 2.89 Å", "Pb": "6 O at 2.16 to 2.20 Å [PbO₆ octahedron, angles 85 to 93°]", "O1": "2 Pb at 2.20 Å (160° apart) and 4 Ba (2 at 2.67 to 2.82 and 2 at 3.27 to 3.34 Å)", "O2": "2 Pb at 2.16 Å (149° apart) and 2 Sr at 2.53 and 2.61 Å", "O3": "2 Pb at 2.17 and 2.18 Å (155° apart), 2 Ba at 2.64 and 2.97 Å and 1 Sr at 2.89 Å", "O4": "2 Pb at 2.18 and 2.19 Å (153° apart), 2 Sr at 2.59 and 2.80 Å and 1 Ba at 3.08 Å"}, "shortest_distances_of_other_pairs_Å": {"Sr–Pb": 3.46, "Ba–Pb": 3.57}, "lowest_mixture_of_other_formulas": [{"formula": "BaPbO3", "space_group": "Imma", "share_of_atoms": 0.5, "formation_energy_eV_per_atom": -1.915, "structure_is_from": "the Materials Project"}, {"formula": "SrPbO3", "space_group": "Pnma", "share_of_atoms": 0.5, "formation_energy_eV_per_atom": -1.933, "structure_is_from": "the Materials Project"}], "energy_above_that_mixture_meV_per_atom": 9}, "structure": {"cell": {"a": 8.487, "b": 5.986, "c": 6.029}, "sites": [["Ba", "2a", 0, 0.2421, 0], ["Sr", "2b", 0.5, 0.2564, 0.0709], ["Pb", "4c", 0.2552, 0.2496, 0.5296], ["O", "2a", 0, 0.3142, 0.5371], ["O", "2b", 0.5, 0.1593, 0.4929], ["O", "4c", 0.2187, 0.0413, 0.2378], ["O", "4c", 0.3015, 0.4614, 0.8154]], "relaxed_in": "r²SCAN", "before_relaxation": {"source": "a calculated one from the Materials Project", "space_group": "Pmc2_1", "cell": {"a": 8.612, "b": 6.073, "c": 6.139}, "sites": [["Ba", "2a", 0, 0.24, 0], ["Sr", "2b", 0.5, 0.2575, 0.0775], ["Pb", "4c", 0.256, 0.2496, 0.5344], ["O", "2a", 0, 0.3205, 0.5459], ["O", "2b", 0.5, 0.1539, 0.4908], ["O", "4c", 0.2157, 0.0424, 0.2415], ["O", "4c", 0.3051, 0.4587, 0.8219]]}}, "notes_on_the_results": {"notes": ["Through its 10 O, Ba shares faces with 2 Ba and 4 Pb, edges with 2 Ba, 2 Sr and 4 Pb, and corners with 4 Ba and 4 Sr. Through its 8 O, Sr shares faces with 2 Pb, edges with 2 Ba, 2 Sr and 4 Pb, and corners with 4 Ba, 2 Sr and 2 Pb. Through its 6 O, Pb shares faces with 2 Ba and 1 Sr, edges with 2 Ba and 2 Sr, and corners with 1 Sr and 6 Pb (Pb–O–Pb 149 to 160°).", "No moments survive from a start with parallel spins.", "The band gap is direct, at Γ.", "At its size, the gap in r²SCAN is typically 20 to 40% too narrow, by our tests, and can be under half the real one."]}, "run_times": {"relaxation_and_ground_state": ["The learned potential PET-MAD, first guess at the structure, which DFT may not use (20 atoms): 13 s on 4 vCPUs (AMD EPYC).", "r²SCAN single point, 3 runs (20 atoms): from 21 s (36 k-points) to 88 s (144 k-points) on 4 vCPUs, summing to 2.9 min.", "r²SCAN relaxation (20 atoms, 72 k-points, 4 steps): 36 s on 4 vCPUs (Intel Xeon 6975P-C).", "r²SCAN single point with band energies, 3 runs (20 atoms, 72 k-points): from 39 s (bands at 21 k-points) to 1.8 min (bands at 107 k-points) on 4 vCPUs, summing to 3.8 min.", "r²SCAN+SOC single point with band energies (20 atoms, 36 k-points, bands at 13 k-points): 45 s on 4 vCPUs (AMD EPYC 9R45).", "Together these used 33 vCPU-minutes."]}}